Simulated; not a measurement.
{"series": "GaN with 24 Sc on cation sites, in a cell of 48 formula units, as a film", "what_changes": "the strain", "about": "These values are gathered from the members' own records, and the series may have further members that aren't given here. A pair of members is compared in the methods that have both. The methods disagree on it if two put it in opposite orders, each by more than any stated margin, and it's otherwise too close to tell if one is within that margin. Signs are counted likewise. A percentage is null where the mean size is within the margin. Agreement between methods doesn't show that they're right.", "quantities": [{"quantity": "the wurtzite phase's gap, in eV", "methods_and_checks": ["DFT, from structures that the learned potential PET-MAD proposed. Each semilocal functional has its own relaxations, and any other method is a single point on those of r²SCAN+rVV10. A film is a bulk cell, strained from its own composition's stress-free wurtzite phase. The gap counts a defect's level. The nearest checks against measurements follow. The HSE06 gap, against AlScN, AlBN, AlYN and ZnMgO films: 12% off on 13 values (mark 10%); the changes are 39% off; 7 of 8 go the right way. This missed our marks."], "members": [{"member": "-3%", "r²SCAN+rVV10": 3.4, "r²SCAN": 3.41, "PBEsol": 2.94, "LDA": 3.08, "HSE06": 4.23}, {"member": "-2%", "r²SCAN+rVV10": 3.33, "r²SCAN": 3.36, "PBEsol": 2.88, "LDA": 3.01, "HSE06": 4.14}, {"member": "-1%", "r²SCAN+rVV10": 3.22, "r²SCAN": 3.25, "PBEsol": 2.77, "LDA": 2.9, "HSE06": 4.01}, {"member": "0%", "r²SCAN+rVV10": 3.07, "r²SCAN": 3.11, "PBEsol": 2.63, "LDA": 2.74, "HSE06": 3.85}, {"member": "1%", "r²SCAN+rVV10": 2.89, "r²SCAN": 2.94, "PBEsol": 2.45, "LDA": 2.51, "HSE06": 3.66}, {"member": "2%", "r²SCAN+rVV10": 2.67, "r²SCAN": 2.74, "PBEsol": 2.23, "LDA": 2.15, "HSE06": 3.44}, {"member": "3%", "r²SCAN+rVV10": 2.39, "r²SCAN": 2.51, "PBEsol": 1.97, "LDA": 1.79, "HSE06": 3.19}], "agreement": {"margin": 0.03, "all methods": {"on_each_member's_sign": {"agree": 7, "disagree": 0}, "on_each_pair's_order": {"agree": 21, "disagree": 0}}, "r²SCAN against r²SCAN+rVV10": {"on_each_member's_sign": {"agree": 7, "disagree": 0}, "on_each_pair's_order": {"agree": 21, "disagree": 0}, "mean_difference": 0.05, "mean_absolute_difference_as_percent_of_the_mean_size": 1.7, "mean_absolute_difference_in_changes_between_members_as_percent_of_their_mean_size": 9.2}, "PBEsol against r²SCAN+rVV10": {"on_each_member's_sign": {"agree": 7, "disagree": 0}, "on_each_pair's_order": {"agree": 21, "disagree": 0}, "mean_difference": -0.443, "mean_absolute_difference_as_percent_of_the_mean_size": 14.8, "mean_absolute_difference_in_changes_between_members_as_percent_of_their_mean_size": 3.2}, "LDA against r²SCAN+rVV10": {"on_each_member's_sign": {"agree": 7, "disagree": 0}, "on_each_pair's_order": {"agree": 21, "disagree": 0}, "mean_difference": -0.399, "mean_absolute_difference_as_percent_of_the_mean_size": 13.3, "mean_absolute_difference_in_changes_between_members_as_percent_of_their_mean_size": 27.8}, "HSE06 against r²SCAN+rVV10": {"on_each_member's_sign": {"agree": 7, "disagree": 0}, "on_each_pair's_order": {"agree": 21, "disagree": 0}, "mean_difference": 0.793, "mean_absolute_difference_as_percent_of_the_mean_size": 26.5, "mean_absolute_difference_in_changes_between_members_as_percent_of_their_mean_size": 6.0}}}, {"quantity": "the barrier to uniform reversal by the layered hexagonal structure, in meV per formula unit", "methods_and_checks": ["DFT, from structures that the learned potential PET-MAD proposed. Each semilocal functional has its own relaxations, and any other method is a single point on those of r²SCAN+rVV10. A film is a bulk cell, strained from its own composition's stress-free wurtzite phase. A barrier is its top over the starting state, so it leaves out the larger climb from any lower structure on the way. Barriers have no measured values. The nearest checks against measurements follow, for r²SCAN+rVV10. The steepest slope of a uniform reversal's energy against its polarisation, in stress-free cells, against alloy films' coercive fields: 4.0 times as large on 9 values (mark 50%). This missed our marks. In clamped AlScN it's 6 times. Films switch by nuclei and moving walls. That slope's relative changes, against those of coercive fields: the changes are 39% off; 12 of 14 go the right way. This met our marks."], "members": [{"member": "-3%", "r²SCAN+rVV10": 365.6, "r²SCAN": 380.4, "PBEsol": 346.2, "LDA": 336.1, "HSE06": 377.7}, {"member": "-2%", "r²SCAN+rVV10": 292.8, "r²SCAN": 308.2, "PBEsol": 275.3, "LDA": 264.8, "HSE06": 303.5}, {"member": "-1%", "r²SCAN+rVV10": 228.0, "r²SCAN": 244.0, "PBEsol": 211.9, "LDA": 200.5, "HSE06": 238.8}, {"member": "0%", "r²SCAN+rVV10": 172.9, "r²SCAN": 188.7, "PBEsol": 157.8, "LDA": 146.3, "HSE06": 183.2}, {"member": "1%", "r²SCAN+rVV10": 127.1, "r²SCAN": 142.0, "PBEsol": 113.1, "LDA": 102.5, "HSE06": 136.4}, {"member": "2%", "r²SCAN+rVV10": 90.0, "r²SCAN": 103.4, "PBEsol": 77.1, "LDA": 68.1, "HSE06": 98.0}, {"member": "3%", "r²SCAN+rVV10": 60.4, "r²SCAN": 72.2, "PBEsol": 49.0, "LDA": 41.5, "HSE06": 67.4}], "agreement": {"margin": 2.0, "all methods": {"on_each_member's_sign": {"agree": 7, "disagree": 0}, "on_each_pair's_order": {"agree": 21, "disagree": 0}}, "r²SCAN against r²SCAN+rVV10": {"on_each_member's_sign": {"agree": 7, "disagree": 0}, "on_each_pair's_order": {"agree": 21, "disagree": 0}, "mean_difference": 14.6, "mean_absolute_difference_as_percent_of_the_mean_size": 7.6, "mean_absolute_difference_in_changes_between_members_as_percent_of_their_mean_size": 1.3}, "PBEsol against r²SCAN+rVV10": {"on_each_member's_sign": {"agree": 7, "disagree": 0}, "on_each_pair's_order": {"agree": 21, "disagree": 0}, "mean_difference": -15.2, "mean_absolute_difference_as_percent_of_the_mean_size": 8.0, "mean_absolute_difference_in_changes_between_members_as_percent_of_their_mean_size": 2.5}, "LDA against r²SCAN+rVV10": {"on_each_member's_sign": {"agree": 7, "disagree": 0}, "on_each_pair's_order": {"agree": 21, "disagree": 0}, "mean_difference": -25.3, "mean_absolute_difference_as_percent_of_the_mean_size": 13.2, "mean_absolute_difference_in_changes_between_members_as_percent_of_their_mean_size": 3.3}, "HSE06 against r²SCAN+rVV10": {"on_each_member's_sign": {"agree": 7, "disagree": 0}, "on_each_pair's_order": {"agree": 21, "disagree": 0}, "mean_difference": 9.74, "mean_absolute_difference_as_percent_of_the_mean_size": 5.1, "mean_absolute_difference_in_changes_between_members_as_percent_of_their_mean_size": 1.6}}}, {"quantity": "the barrier on the lowest free path found, in meV per formula unit", "methods_and_checks": ["DFT, from structures that the learned potential PET-MAD proposed. Each semilocal functional has its own relaxations, and any other method is a single point on those of r²SCAN+rVV10. A film is a bulk cell, strained from its own composition's stress-free wurtzite phase. A barrier is its top over the starting state, so it leaves out the larger climb from any lower structure on the way. On a free path the rows of atoms needn't reverse in step, so its barrier depends on the cell's size. The main method is r²SCAN+rVV10. The other methods have only the saddle that is highest in the main one. Barriers have no measured values. The nearest checks against measurements follow, for r²SCAN+rVV10. The steepest slope of a uniform reversal's energy against its polarisation, in stress-free cells, against alloy films' coercive fields: 4.0 times as large on 9 values (mark 50%). This missed our marks. In clamped AlScN it's 6 times. Films switch by nuclei and moving walls. That slope's relative changes, against those of coercive fields: the changes are 39% off; 12 of 14 go the right way. This met our marks."], "members": [{"member": "-3%", "r²SCAN+rVV10": 82.0, "r²SCAN": 77.0, "PBEsol": 75.5, "LDA": 80.0, "HSE06": 73.5}, {"member": "-2%", "r²SCAN+rVV10": 78.6, "r²SCAN": 73.8, "PBEsol": 72.9, "LDA": 77.6, "HSE06": 70.9}, {"member": "-1%", "r²SCAN+rVV10": 74.1, "r²SCAN": 72.2, "PBEsol": 69.0, "LDA": 70.2, "HSE06": 70.2}, {"member": "0%", "r²SCAN+rVV10": 64.7, "r²SCAN": 64.6, "PBEsol": 60.3, "LDA": 59.2, "HSE06": 63.2}, {"member": "1%", "r²SCAN+rVV10": 53.2, "r²SCAN": 55.0, "PBEsol": 49.4, "LDA": 46.6, "HSE06": 53.6}, {"member": "2%", "r²SCAN+rVV10": 43.5, "r²SCAN": 46.0, "PBEsol": 38.9, "LDA": 35.7, "HSE06": 44.3}, {"member": "3%", "r²SCAN+rVV10": 32.1, "r²SCAN": 35.2, "PBEsol": 28.5, "LDA": 25.3, "HSE06": 32.8}], "agreement": {"margin": 2.0, "all methods": {"on_each_member's_sign": {"agree": 7, "disagree": 0}, "on_each_pair's_order": {"agree": 20, "disagree": 0, "too_close_to_tell": 1}}, "r²SCAN against r²SCAN+rVV10": {"on_each_member's_sign": {"agree": 7, "disagree": 0}, "on_each_pair's_order": {"agree": 20, "disagree": 0, "too_close_to_tell": 1}, "mean_difference": -0.629, "mean_absolute_difference_as_percent_of_the_mean_size": 4.5, "mean_absolute_difference_in_changes_between_members_as_percent_of_their_mean_size": 17.7}, "PBEsol against r²SCAN+rVV10": {"on_each_member's_sign": {"agree": 7, "disagree": 0}, "on_each_pair's_order": {"agree": 21, "disagree": 0}, "mean_difference": -4.81, "mean_absolute_difference_as_percent_of_the_mean_size": 7.9, "mean_absolute_difference_in_changes_between_members_as_percent_of_their_mean_size": 5.5}, "LDA against r²SCAN+rVV10": {"on_each_member's_sign": {"agree": 7, "disagree": 0}, "on_each_pair's_order": {"agree": 21, "disagree": 0}, "mean_difference": -4.8, "mean_absolute_difference_as_percent_of_the_mean_size": 7.8, "mean_absolute_difference_in_changes_between_members_as_percent_of_their_mean_size": 13.6}, "HSE06 against r²SCAN+rVV10": {"on_each_member's_sign": {"agree": 7, "disagree": 0}, "on_each_pair's_order": {"agree": 20, "disagree": 0, "too_close_to_tell": 1}, "mean_difference": -2.81, "mean_absolute_difference_as_percent_of_the_mean_size": 5.5, "mean_absolute_difference_in_changes_between_members_as_percent_of_their_mean_size": 20.3}}}, {"quantity": "the polarisation that reverses by the layered hexagonal structure, in μC/cm²", "methods_and_checks": ["DFT, from structures that the learned potential PET-MAD proposed. Each semilocal functional has its own relaxations, and any other method is a single point on those of r²SCAN+rVV10. A film is a bulk cell, strained from its own composition's stress-free wurtzite phase. The nearest checks against measurements follow, for r²SCAN+rVV10. The polarisation, against the remanent one of AlScN, AlBN, AlYN, AlGdN, GaScN and ZnMgO films: 7% off on 15 values (mark 10%); the changes are 37% off; 6 of 6 go the right way. This met our marks."], "members": [{"member": "-3%", "r²SCAN+rVV10": 120.3, "r²SCAN": 121.0, "PBEsol": 120.7, "LDA": 121.5}, {"member": "-2%", "r²SCAN+rVV10": 114.6, "r²SCAN": 115.6, "PBEsol": 115.0, "LDA": 115.3}, {"member": "-1%", "r²SCAN+rVV10": 108.2, "r²SCAN": 109.6, "PBEsol": 108.5, "LDA": 108.0}, {"member": "0%", "r²SCAN+rVV10": 100.7, "r²SCAN": 102.9, "PBEsol": 101.0, "LDA": 99.4}, {"member": "1%", "r²SCAN+rVV10": 91.9, "r²SCAN": 94.9, "PBEsol": 92.1, "LDA": 89.1}, {"member": "2%", "r²SCAN+rVV10": 81.9, "r²SCAN": 85.7, "PBEsol": 81.5, "LDA": 77.7}, {"member": "3%", "r²SCAN+rVV10": 71.3, "r²SCAN": 75.6, "PBEsol": 70.2, "LDA": 66.1}], "agreement": {"margin": 0.3, "all methods": {"on_each_member's_sign": {"agree": 7, "disagree": 0}, "on_each_pair's_order": {"agree": 21, "disagree": 0}}, "r²SCAN against r²SCAN+rVV10": {"on_each_member's_sign": {"agree": 7, "disagree": 0}, "on_each_pair's_order": {"agree": 21, "disagree": 0}, "mean_difference": 2.34, "mean_absolute_difference_as_percent_of_the_mean_size": 2.4, "mean_absolute_difference_in_changes_between_members_as_percent_of_their_mean_size": 7.9}, "PBEsol against r²SCAN+rVV10": {"on_each_member's_sign": {"agree": 7, "disagree": 0}, "on_each_pair's_order": {"agree": 21, "disagree": 0}, "mean_difference": 0.0143, "mean_absolute_difference_as_percent_of_the_mean_size": 0.4, "mean_absolute_difference_in_changes_between_members_as_percent_of_their_mean_size": 2.7}, "LDA against r²SCAN+rVV10": {"on_each_member's_sign": {"agree": 7, "disagree": 0}, "on_each_pair's_order": {"agree": 21, "disagree": 0}, "mean_difference": -1.69, "mean_absolute_difference_as_percent_of_the_mean_size": 2.3, "mean_absolute_difference_in_changes_between_members_as_percent_of_their_mean_size": 13.8}}}]}